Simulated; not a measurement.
{"formula": "Sb2O3", "space_group": "Fd-3m", "property": "relaxed structure and ground state", "method": {"name": "BLYP", "program": "dft", "in_general": "The crystal is relaxed with density functional theory in a plane-wave PAW code, using BLYP, a GGA functional, with spin. DFT starts from a learned potential's guess (PET-MAD or PET-OMat) where that lies near the starting structure, and from the starting structure too where the guess goes far. A few collinear magnetic orders are tried wherever a moment survives, and the relaxation keeps the starting symmetry unless such an order lowers it. All this is at 0 K, for perfectly ordered crystals, without zero-point energy, spin–orbit coupling, a Hubbard U or long-range dispersion forces."}, "caution": "Some of these results are doubtful; see the notes after them.", "structure": {"origin_choice": 2, "cell": {"a": 12.2}, "sites": [["Sb", "32e", 0.2307, 0.2307, 0.2307], ["O", "48f", 0.3008, 0.125, 0.125]], "relaxed_in": "BLYP", "starting_structure": "a measured one from the Crystallography Open Database", "before_relaxation": {"space_group": "Fd-3m", "origin_choice": 2, "cell": {"a": 11.152}, "sites": [["Sb", "32e", 0.2397, 0.2397, 0.2397], ["O", "48f", 0.3113, 0.125, 0.125]]}}, "values": {"volume_Å3_per_atom": 22.7, "density_g_per_cm3": 4.27, "formation_energy_eV_per_atom": -1.311, "band_gap_eV": 3.54, "least_direct_gap_eV": 3.62, "magnetic_order": "none"}, "measured": ["Measured at an unlisted temperature: a = 11.152 Å (Svensson, Acta Crystallographica B, 1975; COD 9007609). The relaxed volume is 30.9% larger. In the measured cell, the relaxed fractional coordinates put every atom within 0.18 Å of its measured place."], "notes_on_the_results": {"notes": ["Relaxed Sb₂O₃: space group Fd-3m, 20 atoms in the primitive cell, 22.70 Å³ per atom, 4.27 g/cm³", "Neighbours: Sb has 3 O at 2.01 Å [SbO₃ trigonal pyramid]. O has 2 Sb at 2.01 Å (130° apart). The shortest Sb–Sb distance is 3.65 Å.", "The strongest bonds, judged by their lengths, form separate Sb₄O₆ groups, and the shortest contact between those is O–O at 3.31 Å.", "Formation energy: −1.311 eV per atom, from rhombohedral Sb (space group R-3m) and O₂ molecules.", "Magnetism: no moments survive from a start with parallel spins.", "Band gap (BLYP): 3.54 eV, indirect, from X to Γ. The least direct gap is 3.62 eV, at a point near k = (0.27, 0, 0). Here k is in the reciprocal axes of the conventional cell."], "on_the_method": {"caveats": ["Its layers, chains or molecules are all but unbound in this functional, so its volume probably depends on where the relaxation stopped."]}}, "run_times": {"this_calculation": ["BLYP single point (20 atoms, 3×3×3 k-mesh, spin-polarised): 6 s on 4 vCPUs (AMD EPYC).", "BLYP relaxation, 2 runs (20 atoms, 3×3×3 k-mesh): 5 s (2 steps) and 9 s (8 steps) on 4 vCPUs (AMD EPYC).", "BLYP relaxation (20 atoms, 5×5×5 k-mesh, 2 steps): 6 s on 16 vCPUs (Intel Xeon).", "BLYP single point with band energies, 2 runs (20 atoms, 3×3×3 k-mesh): 7 s (bands at 22 k-points) and 7 s (bands at 18 k-points) on 4 vCPUs (AMD EPYC).", "Together these used 3.9 vCPU-minutes."]}}